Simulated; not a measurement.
{"formula": "Fe5Al3", "space_group": "Im-3m", "property": "magnetic ground state among collinear orders", "method": {"name": "r²SCAN", "program": "dft", "known_error": "On metals of V to Ni other than oxides and halides in our tests, it told rightly whether a magnet has a net moment or is an antiferromagnet in 82 of 96, made strong magnets' net moments 14% too large on average, and gave moments to 13 of 22 that have no magnetic order. Its competing phases and elements may have used one too. Put on one zero, their energies agreed within 0.13 meV per atom in nine of ten, but about one magnetic run in fifty ended in another state."}, "notes": ["The moments are spins alone, and a site's is that within a sphere whose radius is about 0.4 of its atom's shortest bond.", "A label such as Fe1 counts that element's sites, in the structure's order.", "Moments that are too large can reverse the polarisation's sign, as they do in iron.", "r²SCAN puts the magnetic metals Cr, Fe and Co too low in energy beside many of their compounds, so one that has been made can seem unstable, most of all where that element is among its competing phases.", "In our tests r²SCAN made most magnetic metals' net moments too large, a few by over half. A weak moment can be several times too large, and even a large one may not be real."], "caution": "Some of these results are doubtful; see the notes after them.", "values": {"magnetic_order": "ferromagnetic", "kind_of_order_is_decided_in_this_method": true, "net_moment_μB_per_formula_unit": 12.04, "magnetisation_T": 1.41, "site_moments_μB": {"Fe1": 2.77, "Fe2": 2.52, "Al": -0.1}, "spin_polarisation_at_fermi_level_percent": -50, "list_of_orders": [{"order": "parallel spins", "energy_meV_per_magnetic_atom": 0}, {"order": "spins opposed in 1/4 of the Fe1–Fe2 pairs at 2.53 Å and half of the Fe2–Fe2 pairs at 2.92 Å", "energy_meV_per_magnetic_atom": 30}, {"order": "spins opposed in 1/4 of the Fe1–Fe2 pairs at 2.53 Å and 1/3 of the Fe2–Fe2 pairs at 2.92 Å", "energy_meV_per_magnetic_atom": 63}, {"order": "spins opposed in all of the Fe1–Fe2 pairs at 2.53 Å and none of the Fe2–Fe2 pairs at 2.92 Å", "energy_meV_per_magnetic_atom": 290}]}, "structure": {"cell": {"a": 5.845}, "sites": [["Fe", "2a", 0, 0, 0], ["Fe", "8c", 0.25, 0.25, 0.25], ["Al", "6b", 0, 0.5, 0.5]], "relaxed_in": "r²SCAN", "starting_structure": "a calculated one from the Alexandria database"}, "ground_state": {"method": "r²SCAN", "program": "dft", "energy_above_hull_meV_per_atom": 101}, "notes_on_the_results": {"notes": ["By their coarse meshes of k-points, the list's energies can be several meV off.", "The polarisation is averaged over about 0.1 eV, and is negative since it favours the minority spin.", "Another structure of this formula, one built by analogy with a form of Ni₅Al₃, in space group Cmmm, lies 52 meV per atom below the crystal.", "This is the lowest state found from nine collinear starts. The list's distances and energies, per Fe, are from rougher runs with fewer k-points, on the structure relaxed from parallel spins. With the two compared states relaxed and with the full k-points, the best other state lies 23 meV per Fe higher. The list leaves out further states, from +76 up."]}}